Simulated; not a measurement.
{"film": "amorphous Ga₂O₃", "defect": "one H in an oxygen vacancy", "series": "Single H atoms in oxygen vacancies in amorphous Ga₂O₃, from site to site", "method": "Plane-wave PAW DFT in our DFT code, at the one k-point (¼, ¼, ¼) and at the film's own fixed lattice. r²SCAN found the structures, with the middle of a smooth cutoff at 330 eV in the searches and then at 540 eV. HSE06, DD-PBE0 and HISS are single points at those structures, at 510 eV. DD-PBE0 has 1/ε∞ = 0.307 of exact exchange, by the film's calculated ε∞, and HISS is a double range-separated hybrid. An even number of electrons was relaxed without spin, and then tested for a lower magnetic state in r²SCAN, but in the hybrids only at saddles with a narrow gap. \"HSE06, relaxed\" is no single point, but has each structure converged again in HSE06. At each charge DFT relaxed starting structures about the site, and for a full shell that stayed there a learned potential proposed more. The lowest form at the site was taken, which needn't be the lowest in the cell. Where hops were searched, it then settled, step by step, into any lower minimum that it reaches with its electrons kept, either over less than 0.2 eV or, if that minimum is no hop away, by a way no higher than its lowest hop. Values are for the settled form unless they say otherwise. Only forms with the H on metal were searched, and a hydroxyl beside trapped electrons may lie lower. Further electrons count as the defect's if a metal within 4.2 Å of the H has a good share of them, so their trap may be a new bond beside it. Some starts at −1 moved metals or an O by 1 to 3 Å to make room for one, and how fast such a form arises is unknown. The learned potential followed up only the first round of those starts, and only where that gave a new or lower form. A formation energy has the Fermi level at the conduction edge, counts O from ½O₂ and H from ½H₂ at rest, and has Kumagai and Oba's correction for a charge's images. A level (q/q′) is the Fermi level at which those charges tie. Levels are counted from the same method's conduction edge in the perfect cell, with its atoms at rest, so a negative one is in the gap and a positive one in the band. That edge is at Γ, from a 2×2×2 mesh. Electrons that spread over more than a quarter of the atoms are the band's, and give no value. Atoms' shares and charges, lengths and harmonic wavenumbers are r²SCAN's. A free energy adds the ideal gas and three modes for each atom that comes or goes, and no other change in the film's vibrations or edges. To see whether the glass itself had relaxed, each full shell's form was undone, with any missing O put back in the best of up to 25 holes. A form one hop away wasn't, and may include such a gain. It's the end of one of the lowest few hops, and others may end lower. In, Ga and Zn count as bonded to O within 2.65, 2.35 and 2.5 Å, and to H within 2.45, 2.2 and 2.25. A bond to O is broken or made if it passes that by 0.15 Å on both sides. Coordinates are in Å from the O, the vacant site, the H or the middle of two H.", "film's_making": "The film is modelled by 8 cubic, periodic and stoichiometric cells of 180 atoms, with no surface and no hydrogen of their own. A learned potential cooled each from a melt, at 10 K/ps from 1,900 to 700 K, at no pressure. r²SCAN relaxed the cells to zero pressure, though a cube keeps a shear stress of about 1 GPa, and aged them: it put a vacancy (neutral, and +2) or a proton at each O, or a hydride beside each metal atom, relaxed, undid that and relaxed again, and kept any form that was over 0.04 eV lower with no O–O or metal–metal bond. A wider search can still find lower ones. A sputtered or ALD film isn't made so, and its structure may differ.", "known_errors": "At 34 sites r²SCAN's search was repeated with twice the effort and another seed. Of their 60 forms, 49 kept their energy within 0.05 eV. Seven came out lower, by up to 0.4 eV (about 30% of r²SCAN's gap), and four higher, by up to 0.75. Forms in five compositions were relaxed again in cells eight times as large, in r²SCAN at the lower cutoff and with no new search. Some bare vacancies then gave their electrons to the band, and fell by 0.4 to 1.5 eV (30% of r²SCAN's gap or more), so the small cell can hold forms that a film wouldn't. They were all three neutral ones whose filled level lay within 0.3 eV of the conduction edge, three of 13 from there to 0.7, and seven of nine at +1 within 0.6, but none of 13 deeper forms. With electrons kept at the defect, 39 levels moved by 0.05 eV (root mean square; 4% of that gap), and 81 formation energies by 0.06, but 20 others, in which more than five atoms move over 0.5 Å, by 0.18 (15%). At the same structures, 16 r²SCAN levels differed in VASP by 0.04 eV, and 40 formation energies by 0.07 (root mean squares; 3 and 5% of the gap). From each method's conduction edge, 29 levels lay on average 0.57 eV higher in r²SCAN than in the RPA with G₀W₀'s edge, and 0.40 higher in HSE06 (19 and 14% of G₀W₀'s gap). DD-PBE0's and HISS's differed from the RPA's by 2 and 5% of it (root mean squares), though their gaps are 17% wider. Those tests were made before starts that rearrange the film were added at −1. With about twice the starts, that form's energy then stayed within 0.05 eV at 11 of 16 sites, fell at two, by up to 0.7 eV (about half of r²SCAN's gap), and rose at three, by up to 0.5. In cells eight times as large, 20 forms with two electrons trapped beside one H were relaxed again too. Five of the nine whose filled level lay over r²SCAN's conduction edge or within 0.3 eV of it gave them to the band, but none of 11 deeper ones. With their electrons kept, their levels moved by 0.05 eV (root mean square; 3% of r²SCAN's gap). ", "lab_check": "We found no measured thermodynamic level or formation energy of this defect in an amorphous film, so those and their trends with composition are unchecked. In crystalline ZnO, r²SCAN makes H on an O site a shallow donor, as is observed. Five of hydrogen's harmonic wavenumbers in crystalline ZnO and In₂O₃ were 5.3% from measured ones in r²SCAN (root mean square, with the stretches' anharmonicity taken out), which just misses our bar of 5%. This defect's two were 8% low and 5% high. HSE06's gap of amorphous InGaZnO₄ is 21% under measured ones, and DD-PBE0's and HISS's are 8 to 9% over.", "cell": {"atoms": "Ga72 O108", "side_Å": 12.74, "film's_density_g/cm³": 5.26}, "site": "cell 3, site 165 (Ga3), an O that was chosen at random, apart from its cell's others", "that_O_in_the_perfect_film": {"its_metals_(and_how_many_O_each_has)": "Ga at 1.81 Å (5 O), Ga at 1.82 Å (5 O), Ga at 1.88 Å (5 O)", "Bader_charge_e": -1.32, "electron's_potential_energy_over_the_mean_at_O_eV": 0.3, "atoms_within_3.5_Å_xyz": "O 0.00 0.00 0.00; Ga -1.41 -0.73 -0.87; Ga -0.20 0.83 1.60; Ga 1.75 0.44 -0.54; O 1.93 1.10 1.20; O -0.79 -0.07 -2.61; O -2.01 0.08 1.93; O -0.54 -2.63 -0.80; O 1.29 1.94 -1.62; O 2.04 -1.14 -1.62; O -2.70 0.82 -0.63; O -1.15 2.45 1.45; O -0.56 -2.33 2.08; Ga -0.02 1.58 -2.83; O 0.42 0.24 3.21; O -2.96 -1.70 -0.33"}, "cell's_gap_eV": {"r²SCAN": 2.41, "HSE06": 3.58, "DD-PBE0": 4.88, "HISS": 4.64, "HSE06, relaxed": 3.61}, "calculated_static_permittivity_in_the_correction": 11.1, "charges": [{"charge": "+1", "starting_structures": "28", "hydrogen_is": "H on metal", "hydrogen": [{"nearest_O_Å": 2.405, "its_metals": "Ga at 1.65 Å (4 O), Ga at 1.73 Å (4 O)", "Bader_charge_e": -0.49}], "from_the_chosen_site_Å": 0.27, "film's_change": {"furthest_move": "O by 1.63 Å", "move_over_0.5_Å": "6 O and 5 Ga", "bonds_broken": "5 Ga–O", "bonds_made": "5 Ga–O"}, "atoms_within_3.5_Å_xyz": "H 0.00 0.00 0.00; Ga -1.33 -0.77 -0.60; Ga 0.04 0.68 1.59; O 1.96 0.58 1.27; O -0.53 -0.23 -2.40; O -1.73 -0.14 1.80; Ga 2.46 0.40 -0.42; O -0.39 -2.53 -0.48; O -2.56 0.73 -0.58; O -0.87 2.28 1.24; O 1.65 1.77 -1.44; Ga 0.33 1.39 -2.65; O 2.35 -1.12 -1.51; Ga 1.21 -2.68 -1.38; O 1.54 -2.21 1.90; O 0.58 0.30 3.28; Ga -2.69 1.49 1.48; O -2.91 -1.83 -0.25", "H's_wavenumbers_cm⁻¹": [1754, 1222, 685], "formation_energy_eV": {"r²SCAN": 3.84, "HSE06": 3.81, "DD-PBE0": 4.32, "HISS": 4.31, "HSE06, relaxed": 3.85}, "of_which_the_images'_correction_in_r²SCAN_eV": 0.13, "to_add_for_a_free_energy_eV": {"note": "Those two gases can't be in equilibrium together. In H₂, water sets a far lower potential for O, which wasn't calculated."}}, {"charge": "0", "starting_structures": "12, of which 7 gave electrons to the conduction band", "hydrogen_is": "H on metal", "hydrogen": [{"nearest_O_Å": 2.4, "its_metals": "Ga at 1.63 Å (5 O), Ga at 1.65 Å (4 O)", "Bader_charge_e": -0.46}], "trapped_electrons": {"of_the_highest_filled_level": "Ga with 3 O has 24% (and gains 0.39 e), Ga with 4 O has 15% (and gains 0.26 e)", "closest_of_those_metals": "Ga–Ga at 2.61 Å, against 3.41 in the perfect film"}, "from_the_chosen_site_Å": 0.4, "film's_change": {"furthest_move": "Ga by 2.07 Å", "move_over_0.5_Å": "10 Ga and 16 O", "bonds_broken": "9 Ga–O", "bonds_made": "8 Ga–O"}, "trapped_electrons'_Kohn–Sham_level_eV": {"r²SCAN": -0.75, "HSE06": -1.42, "DD-PBE0": -2.56, "HISS": -2.09, "HSE06, relaxed": -1.44}, "formation_energy_eV": {"r²SCAN": 5.22, "HSE06": 5.12, "DD-PBE0": 5.16, "HISS": 5.35, "HSE06, relaxed": 5.11}}, {"charge": "−1", "starting_structures": "61, of which 24 gave electrons to the conduction band, 9 went to another place or bonding and 3 trapped their charge elsewhere in the film", "hydrogen_is": "H on metal", "hydrogen": [{"nearest_O_Å": 2.358, "its_metals": "Ga at 1.62 Å (4 O), Ga at 1.70 Å (4 O)", "Bader_charge_e": -0.48}], "trapped_electrons": {"of_the_highest_filled_level": "Ga with 3 O has 20% (and gains 0.66 e), Ga with 3 O has 19% (and gains 0.59 e)", "closest_of_those_metals": "Ga–Ga at 2.36 Å, against 3.41 in the perfect film"}, "from_the_chosen_site_Å": 0.28, "film's_change": {"furthest_move": "O by 1.40 Å", "move_over_0.5_Å": "14 O and 10 Ga", "bonds_broken": "8 Ga–O", "bonds_made": "6 Ga–O"}, "atoms_within_3.5_Å_xyz": "H 0.00 0.00 0.00; Ga -1.23 -0.59 -0.88; Ga 0.00 0.84 1.47; O 1.89 0.85 1.12; O -0.39 0.02 -2.52; O -0.36 -2.43 -0.68; O -1.81 0.32 1.79; Ga 2.57 0.66 -0.54; O -2.46 0.91 -0.83; O -0.66 2.57 1.15; O 2.45 -0.81 -1.59; O -0.66 -1.96 2.24; O 1.69 2.09 -1.54; O -2.80 -1.56 -0.25; O 0.50 0.36 3.19; Ga 0.48 1.61 -2.82; Ga -0.86 -3.20 0.95", "H's_wavenumbers_cm⁻¹": [1938, 1140, 620], "trapped_electrons'_Kohn–Sham_level_eV": {"r²SCAN": -1.55, "HSE06": -2.37, "DD-PBE0": -3.55, "HISS": -3.13, "HSE06, relaxed": -2.36}, "formation_energy_eV": {"r²SCAN": 4.64, "HSE06": 4.21, "DD-PBE0": 3.69, "HISS": 3.92, "HSE06, relaxed": 4.17}, "of_which_the_images'_correction_in_r²SCAN_eV": 0.06, "to_add_for_a_free_energy_eV": {"note": "Those two gases can't be in equilibrium together. In H₂, water sets a far lower potential for O, which wasn't calculated."}}], "level_(+1/−1)_from_the_conduction_edge_eV": {"r²SCAN": 0.4, "HSE06": 0.2, "DD-PBE0": -0.32, "HISS": -0.2, "HSE06, relaxed": 0.16}, "stable_charge_at_the_conduction_edge,_before_any_hop": {"r²SCAN": "+1", "HSE06": "+1", "DD-PBE0": "−1", "HISS": "−1", "HSE06, relaxed": "+1"}, "those_methods_agree_on_it": false, "formation_energy_of_this_site's_vacancy_with_no_H,_before_any_settling_elsewhere,_by_charge_eV": {"+2": {"r²SCAN": 4.45, "HSE06": 4.64, "DD-PBE0": 5.7, "HISS": 5.51, "HSE06, relaxed": 4.71}, "0": {"r²SCAN": 4.02, "HSE06": 3.79, "DD-PBE0": 3.85, "HISS": 4.02, "HSE06, relaxed": 3.77}}, "energy_of_filling_it_from_H₂,_for_each_H,_with_electrons_at_the_conduction_edge_eV": {"from charge 0 to +1": {"r²SCAN": -0.19, "HSE06": 0.03, "DD-PBE0": 0.48, "HISS": 0.29, "HSE06, relaxed": 0.08}, "from charge +2 to +1": {"r²SCAN": -0.62, "HSE06": -0.83, "DD-PBE0": -1.38, "HISS": -1.2, "HSE06, relaxed": -0.86}}, "notes": ["At charge +1, the film doesn't go back once the defect is undone, but in r²SCAN stays 0.29 eV over where it began.", "At charge 0, the program warns of unconfirmed_state in HSE06, DD-PBE0, HISS and relaxed HSE06."], "note_on_the_runs": "A run of rough relaxations has up to four, with the time of all and the steps of the longest.", "run_times": ["rough r²SCAN relaxations of a search, in our DFT code, 28 runs (180 atoms): 42 to 709 s each on 8 vCPUs (AMD EPYC).", "relaxations with a learned potential, and not DFT, 2 runs (180 atoms): 7 to 9 s each on one shared H100.", "rough r²SCAN relaxations of a search, in our DFT code, 31 runs (180 atoms): 242 to 3,277 s each on 4 vCPUs (AMD EPYC, Intel Xeon).", "r²SCAN relaxation and single point, in our DFT code, 5 runs (180 atoms): 161 to 662 s each on 8 vCPUs (AMD EPYC).", "single points in HSE06, DD-PBE0, HISS, with the search for lower states, in our DFT code, 2 runs (180 atoms): 39 to 44 s each on one H200.", "HSE06 relaxation and single point, in our DFT code, 2 runs (180 atoms): 18 to 22 s each on one H200.", "r²SCAN force constants by finite differences, in our DFT code, 3 runs (180 atoms): 211 to 308 s each on 8 vCPUs (AMD EPYC).", "single points in HSE06, DD-PBE0, HISS, with the search for lower states, in our DFT code (180 atoms): 199 s on one H100.", "HSE06 relaxation and single point, in our DFT code (180 atoms): 74 s on one H100.", "single points in HSE06, DD-PBE0, HISS, with the search for lower states, in our DFT code (180 atoms): 2,138 s on 16 vCPUs (Intel Xeon).", "HSE06 relaxation and single point, in our DFT code (180 atoms): 1,485 s on 16 vCPUs (Intel Xeon).", "the molecule O₂ in each method, in our DFT code (2 atoms): 46 s on one H200.", "the molecule H₂ in each method, in our DFT code (2 atoms): 47 s on one H200.", "single points in r²SCAN, HSE06, DD-PBE0, HISS, with the search for lower states, in our DFT code (180 atoms): 117 s on one H200.", "single points in HSE06, with the search for lower states, in our DFT code (180 atoms): 40 s on one H200."]}